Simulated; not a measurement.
{"series": "Binding of C₂H₃O₂⁻, to give Ce(III) with n × acetate, at a net charge of +3 − n", "what_changes": "the number of ligands, n", "about": "These values are gathered from the members' own records, and the series may have further members that aren't given here. A pair of members is compared in the methods that have both. The methods disagree on it if two put it in opposite orders, each by more than any stated margin, and it's otherwise too close to tell if one is within that margin. Signs are counted likewise. A percentage is null where the mean size is within the margin. Agreement between methods doesn't show that they're right.", "quantities": [{"quantity": "log₁₀ K of binding, with 12 outer waters", "methods_and_checks": ["Single points in def2-TZVPD and SMD water, with any CCSD(T) in a local approximation (DLPNO) and near its basis limit, on B3LYP-D4's structures and vibrations of the lowest forms that a learned potential proposed, at 25 °C. Any CCSD(T) has ωB97M-V's outer waters. All methods share their arrangements, which scatter by about 6 kJ/mol a solute, so small differences between members may be chance. Against 553 binding constants that were measured, or follow from measured constants, ωB97M-V's values with 12 outer waters were 2.5 powers of ten off on average (50% of their mean size), with a mean error of +1.8. The other methods' average misses were: PBE0-D3(BJ) 3.3, r²SCAN-D4 2.9, CCSD(T) 2.5 (on 131). Between like-charged cases that differ only in the ion or the ligand, the 2741 changes were off by 67% of their measured mean size, and 92% of the 1754 of a power of ten or more had the right sign. Within one oxidation state, the 2708 changes were off by 67% of their measured mean size, and 92% of the 1736 of a power of ten or more had the right sign. The check of ωB97M-V, whose marks were 2 powers of ten, 50% and 85%, was missed."], "members": [{"member": "n = 1", "note": "[Ce(H₂O)₈]³⁺ + C₂H₃O₂⁻ ⇌ [Ce(C₂H₃O₂)(H₂O)₇]²⁺ + H₂O.", "ωB97M-V": 2.9, "PBE0-D3(BJ)": 1.6, "r²SCAN-D4": 3.0}, {"member": "n = 2", "note": "[Ce(C₂H₃O₂)(H₂O)₇]²⁺ + C₂H₃O₂⁻ ⇌ [Ce(C₂H₃O₂)₂(H₂O)₆]⁺ + H₂O.", "ωB97M-V": 3.2, "PBE0-D3(BJ)": 4.5, "r²SCAN-D4": 2.8}, {"member": "n = 3", "note": "[Ce(C₂H₃O₂)₂(H₂O)₆]⁺ + C₂H₃O₂⁻ ⇌ [Ce(C₂H₃O₂)₃(H₂O)₄] + 2 H₂O.", "ωB97M-V": 0.9, "PBE0-D3(BJ)": 0.4, "r²SCAN-D4": 1.0}], "agreement": {"margin": 0.5, "all methods": {"on_each_member's_sign": {"agree": 2, "disagree": 0, "too_close_to_tell": 1}, "on_each_pair's_order": {"agree": 2, "disagree": 0, "too_close_to_tell": 1}}, "PBE0-D3(BJ) against ωB97M-V": {"on_each_member's_sign": {"agree": 2, "disagree": 0, "too_close_to_tell": 1}, "on_each_pair's_order": {"agree": 2, "disagree": 0, "too_close_to_tell": 1}, "mean_difference": -0.167, "mean_absolute_difference_as_percent_of_the_mean_size": 44.3, "mean_absolute_difference_in_changes_between_members_as_percent_of_their_mean_size": 113.0}, "r²SCAN-D4 against ωB97M-V": {"on_each_member's_sign": {"agree": 3, "disagree": 0}, "on_each_pair's_order": {"agree": 2, "disagree": 0, "too_close_to_tell": 1}, "mean_difference": -0.0667, "mean_absolute_difference_as_percent_of_the_mean_size": 8.6, "mean_absolute_difference_in_changes_between_members_as_percent_of_their_mean_size": 21.7}}}, {"quantity": "log₁₀ K of binding, with no outer waters", "methods_and_checks": ["Single points in def2-TZVPD and SMD water, with any CCSD(T) in a local approximation (DLPNO) and near its basis limit, on B3LYP-D4's structures and vibrations of the lowest forms that a learned potential proposed, at 25 °C. Each species' form was chosen by ωB97M-V, allowing for outer waters, and so needn't be its lowest without them, or in another method. Against 553 binding constants that were measured, or follow from measured constants, ωB97M-V's values with no outer waters were 9.3 powers of ten off on average (185% of their mean size), with a mean error of +9.3. The other methods' average misses were: PBE0-D3(BJ) 10.0, r²SCAN-D4 10.1, LC-ωPBE-D3(BJ) 10.4, CCSD(T) 9.1 (on 188). Between like-charged cases that differ only in the ion or the ligand, the 2741 changes were off by 121% of their measured mean size, and 93% of the 1754 of a power of ten or more had the right sign. Within one oxidation state, the 2708 changes were off by 120% of their measured mean size, and 93% of the 1736 of a power of ten or more had the right sign. The check of ωB97M-V, whose marks were 2 powers of ten, 50% and 85%, was missed."], "members": [{"member": "n = 1", "note": "[Ce(H₂O)₈]³⁺ + C₂H₃O₂⁻ ⇌ [Ce(C₂H₃O₂)(H₂O)₇]²⁺ + H₂O.", "ωB97M-V": 7.8, "PBE0-D3(BJ)": 6.9, "r²SCAN-D4": 8.2, "LC-ωPBE-D3(BJ)": 6.9}, {"member": "n = 2", "note": "[Ce(C₂H₃O₂)(H₂O)₇]²⁺ + C₂H₃O₂⁻ ⇌ [Ce(C₂H₃O₂)₂(H₂O)₆]⁺ + H₂O.", "ωB97M-V": 6.3, "PBE0-D3(BJ)": 6.4, "r²SCAN-D4": 7.1, "LC-ωPBE-D3(BJ)": 5.8}, {"member": "n = 3", "note": "[Ce(C₂H₃O₂)₂(H₂O)₆]⁺ + C₂H₃O₂⁻ ⇌ [Ce(C₂H₃O₂)₃(H₂O)₄] + 2 H₂O.", "ωB97M-V": 5.1, "PBE0-D3(BJ)": 5.0, "r²SCAN-D4": 5.6, "LC-ωPBE-D3(BJ)": 5.4}], "agreement": {"margin": 0.5, "all methods": {"on_each_member's_sign": {"agree": 3, "disagree": 0}, "on_each_pair's_order": {"agree": 1, "disagree": 0, "too_close_to_tell": 2}}, "PBE0-D3(BJ) against ωB97M-V": {"on_each_member's_sign": {"agree": 3, "disagree": 0}, "on_each_pair's_order": {"agree": 2, "disagree": 0, "too_close_to_tell": 1}, "mean_difference": -0.3, "mean_absolute_difference_as_percent_of_the_mean_size": 5.7, "mean_absolute_difference_in_changes_between_members_as_percent_of_their_mean_size": 37.0}, "r²SCAN-D4 against ωB97M-V": {"on_each_member's_sign": {"agree": 3, "disagree": 0}, "on_each_pair's_order": {"agree": 3, "disagree": 0}, "mean_difference": 0.567, "mean_absolute_difference_as_percent_of_the_mean_size": 8.9, "mean_absolute_difference_in_changes_between_members_as_percent_of_their_mean_size": 14.8}, "LC-ωPBE-D3(BJ) against ωB97M-V": {"on_each_member's_sign": {"agree": 3, "disagree": 0}, "on_each_pair's_order": {"agree": 2, "disagree": 0, "too_close_to_tell": 1}, "mean_difference": -0.367, "mean_absolute_difference_as_percent_of_the_mean_size": 8.9, "mean_absolute_difference_in_changes_between_members_as_percent_of_their_mean_size": 44.4}}}, {"quantity": "the product's shortest bond from the centre to that ligand, in Å", "methods_and_checks": ["B3LYP-D4 in C-PCM water, with no outer waters. Each species' form was chosen by ωB97M-V, allowing for outer waters, and so needn't be its lowest without them, or in another method."], "members": [{"member": "n = 1", "note": "In [Ce(C₂H₃O₂)(H₂O)₇]²⁺.", "B3LYP-D4": 2.533}, {"member": "n = 2", "note": "In [Ce(C₂H₃O₂)₂(H₂O)₆]⁺.", "B3LYP-D4": 2.524}, {"member": "n = 3", "note": "In [Ce(C₂H₃O₂)₃(H₂O)₄].", "B3LYP-D4": 2.443}]}]}